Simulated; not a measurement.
{"material": "amorphous C₃₄Si₂₉H₁₉N₁₈ at 2.584 g/cm³", "nominal_atomic_percent": {"C": 34.0, "H": 19.0, "N": 18.0, "Si": 29.0}, "how_its_cells_were_made": "Learned potentials (NEPs) cooled 6 melts of about 114 atoms (starting temperature 4000 K) at 8.7 to 35 K/ps, at the stated density. Of several coolings of each, the amorphous one of lowest energy was annealed by the learned potential PET-MAD. The amorphous ones were 6 from NEP89. VASP, in r²SCAN+rVV10 without spin, then relaxed each glass's atoms at 0 K. Springs hindered gas molecules from forming while it was hot. The density is an input. So fast a quench leaves far more dangling bonds than a real film has, and the composition may really crystallise or unmix.", "cell": "Number 6 of 6. One cell's values scatter about the glass's.", "atoms_in_the_cell": {"C": 39, "H": 21, "N": 21, "Si": 33}, "structure": {"method": "A learned potential's quench, last relaxed in r²SCAN+rVV10 by our DFT code.", "cubic_cell_side_angstrom": 10.32, "positions_angstrom": {"C": [[5.42, 2.69, 3.15], [4.81, 1.98, 8.46], [0.85, 7.82, 4.77], [6.84, 2.55, 2.77], [4.43, 9.88, 6.26], [8.99, 9.51, 5.99], [0.41, 3.65, 5.85], [8.95, 1.21, 3.09], [0.31, 5.83, 7.12], [5.78, 8.21, 1.35], [2.9, 6.62, 9.83], [9.97, 2.23, 3.42], [4.53, 7.33, 8.16], [3.38, 5.34, 9.82], [0.37, 4.67, 4.67], [4.86, 9.2, 1.55], [1.46, 3.81, 8.17], [8.05, 4.16, 5.06], [8.38, 6.59, 4.65], [7.21, 8.4, 0.98], [4.16, 0.17, 4.78], [8.24, 7.86, 1.95], [3.41, 7.6, 8.89], [1.81, 4.85, 4.24], [3.72, 3.26, 5.78], [7.59, 1.38, 3.02], [3.69, 7.19, 4.17], [1.18, 9.24, 7.57], [8.98, 0.8, 6.03], [1.61, 2.34, 8.61], [0.59, 4.3, 7.04], [5.09, 0.27, 1.53], [8.96, 4.77, 2.06], [7.86, 5.48, 5.49], [5.87, 4.37, 6.69], [9.41, 8.53, 2.12], [5.4, 6.16, 8.58], [4.53, 4.91, 8.99], [4.36, 6.79, 5.29]], "H": [[1.58, 1.67, 7.73], [6.12, 0.54, 1.32], [2.23, 3.89, 3.93], [7.39, 7.86, 0.04], [1.89, 7.55, 5.0], [7.44, 9.44, 0.75], [2.43, 4.2, 7.81], [3.86, 8.85, 1.76], [5.92, 6.49, 9.49], [1.26, 6.37, 7.28], [9.27, 0.18, 3.13], [2.34, 5.08, 5.17], [8.14, 1.12, 5.42], [5.42, 7.19, 1.39], [2.66, 3.1, 5.64], [9.44, 9.46, 1.55], [4.91, 10.04, 4.11], [1.28, 4.43, 9.04], [3.46, 9.87, 6.78], [3.68, 8.25, 3.94], [7.0, 0.47, 3.19]], "N": [[9.51, 0.56, 9.01], [9.54, 3.32, 9.96], [2.83, 0.1, 9.93], [6.5, 5.33, 2.45], [6.86, 3.57, 0.05], [8.12, 5.36, 8.48], [2.65, 1.74, 2.82], [6.8, 7.71, 6.68], [1.23, 0.43, 5.07], [1.01, 8.75, 10.2], [7.85, 2.68, 7.83], [0.68, 1.2, 0.89], [0.04, 6.03, 10.12], [8.98, 8.04, 8.57], [3.88, 2.76, 0.52], [7.05, 10.26, 7.91], [6.19, 1.71, 5.88], [1.78, 9.58, 2.56], [1.5, 6.9, 2.07], [3.7, 5.0, 2.23], [1.32, 3.82, 1.33]], "Si": [[7.9, 8.82, 7.41], [7.61, 8.37, 4.9], [3.22, 1.68, 9.39], [0.74, 8.21, 2.95], [7.1, 3.14, 6.28], [4.82, 1.98, 4.86], [10.21, 9.26, 8.79], [10.16, 4.56, 0.72], [6.86, 5.82, 7.25], [5.12, 4.6, 3.15], [1.31, 7.04, 0.37], [5.04, 8.06, 6.52], [1.64, 10.11, 0.89], [8.4, 1.06, 7.77], [2.62, 6.05, 3.09], [10.15, 6.34, 5.32], [5.65, 0.73, 7.23], [9.34, 3.94, 3.69], [1.09, 2.28, 2.18], [0.13, 1.86, 9.7], [2.95, 4.24, 0.91], [2.45, 0.3, 3.87], [7.33, 3.98, 1.69], [8.1, 3.76, 9.11], [4.44, 3.56, 7.46], [4.7, 4.9, 5.36], [2.36, 9.09, 8.84], [4.22, 1.75, 2.01], [7.99, 6.22, 2.8], [5.3, 3.29, 9.75], [9.52, 6.34, 8.58], [0.54, 9.3, 5.9], [0.12, 1.77, 5.24]]}}, "density": {"method": "It's an input.", "g_per_cm3": 2.58}, "pressure": {"method": "The static pressure at that density, in r²SCAN+rVV10 by our DFT code.", "known_error": "It was within 1.5 GPa of VASP's in 19 films. It depends on the quench, and isn't a prediction of a deposited film's stress.", "gpa": -0.3}, "thermal_conductivity": {"method": "Calculated by the harmonic theory of Allen and Feldman, in r²SCAN+rVV10 without spin, by our plane-wave PAW DFT code. That relaxed the cell's atoms again at its volume, to 0.003 eV/Å, and found its force constants by perturbation theory, at 500 eV and the k-point (¼, ¼, ¼). They were interpolated to 4×4×4 wavevectors. The long-ranged forces of the Born charges are left out in this cell, where the filled and empty levels at that k-point, which may be a defect's, lie within 0.5 eV, and the levels there are smeared by 0.05 eV. A mode's diffusivity sums its couplings to the others by the heat flux, and we gave that sum's delta function a Gaussian's standard deviation of 2 meV, which is four spacings of the lower half of the modes. The modes have Bose–Einstein statistics, and the structure is frozen at every temperature. Anharmonicity, the long free paths of sound waves, any electrons' heat and a film's interfaces are left out.", "known_error": "It failed its check, and can read far too low. For 17 films of silicon nitride, silicon and carbon at room temperature, it gave a median 0.7 of the measured value, and 0.4 to 1.0 for eight in ten. It told them apart no better than one constant does. Hydrogenated silicon came out at a third of the measured value, and a bulk diamond-like carbon at under a tenth. Three carbon films read 0.8 to 1.5 at room temperature, and 0.4 to 0.9 at 100 K.", "cautions": ["Some of these results are doubtful; see the notes after them."], "at_300_k_w_per_m_k": 1.21, "along_x_y_and_z_at_300_k_w_per_m_k": [1.17, 1.28, 1.19], "by_temperature_w_per_m_k": {"100 K": 0.461, "150 K": 0.742, "200 K": 0.952, "250 K": 1.1, "300 K": 1.21, "400 K": 1.35, "500 K": 1.43, "600 K": 1.48}, "notes_on_the_results": {"cautions": ["In this cell, halving or doubling the Gaussian changes the value at 100 K by 22%."]}}, "run_times": ["r²SCAN+rVV10 relaxation, perturbation theory and Allen–Feldman sums in our DFT code (114 atoms): 527 s on 16 vCPUs (AMD EPYC)."]}